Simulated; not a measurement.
{"formula": "Mg6Sn2Ge", "space_group": "P-3m1", "property": "Bader charges", "method": {"name": "r²SCAN, with Bader's analysis of the density", "program": "our DFT code", "known_error": "In our tests on over 100 crystals, our DFT code's and VASP's mean charges of an element differed by 0.01 e in the median, and by about 0.3 e at most, in perchlorates, where our DFT code's match a calculation with all the electrons."}, "notes": ["A Bader charge is not an oxidation state: in a salt it's usually smaller, and in an alloy it also counts how the atoms share the space.", "Our own script averages the atoms' charges, and gives any maximum of the density on a bond between two like atoms of a non-metal or metalloid to those atoms.", "The values leave out spin–orbit coupling.", "The remaining notes are on the crystal's structure and ground state.", "With spin–orbit coupling a gap in r²SCAN is usually too narrow, so it needn't be nearer the real one than the gap without."], "caution": "The crystal's structure or ground state is in some doubt; see the notes after the results.", "structure": {"cell": {"a": 4.695, "c": 11.47}, "sites": [["Mg", "2c", 0, 0, 0.24], ["Mg", "2d", "1/3", "2/3", 0.076], ["Mg", "2d", "1/3", "2/3", 0.5848], ["Sn", "2d", "1/3", "2/3", 0.3293], ["Ge", "1a", 0, 0, 0]], "relaxed_in": "r²SCAN", "starting_structure": "a calculated one from the Materials Project"}, "values": {"mean_charges_e": {"Mg": 1.53, "Sn": -3.05, "Ge": -3.07}, "mean_basin_volumes_Å3": {"Mg": 7.9, "Sn": 59.1, "Ge": 53.5}}, "ground_state": {"method": "r²SCAN", "program": "our DFT code", "energy_above_hull_meV_per_atom": 14, "magnetic_order": "none"}, "notes_on_the_results": {"notes": ["The remaining notes are on the crystal's structure and ground state.", "In r²SCAN, a gap as narrow as this crystal's is often half the real one, or less."]}, "run_times": {"this_property": ["Our DFT code, r²SCAN single point with Bader charges (9 atoms, 243 k-points): 11 s on 4 vCPUs (AMD EPYC)."]}}